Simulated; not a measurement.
{"material": "TiPt₈ on CdTe(110)", "family": "metallic compounds on III–V and II–VI semiconductors", "design": {"semiconductor": "CdTe", "face": "(110)", "contact": "TiPt8"}, "name": "TiPt₈ on CdTe(110)", "semiconductor": "CdTe", "semiconductor_face": "(110)", "contact": "TiPt8", "contact_structure": "relaxed from COD 1522696", "contact_space_group": "I4/mmm", "spin": "none, so any magnetic order is left out", "terminating_element": null, "segregated_element": null, "method": "Periodic cells of alternating semiconductor and contact, each with two interfaces and its own orientation of the contact, which takes the strain. The learned potential PET-MAD chose each cell's endings and arrangement. Our DFT code then relaxed all but the semiconductor's middle in r²SCAN (PAW, 480 eV). A barrier joins r²SCAN's Fermi level to the bulk's HSE06 band edges through the electrostatic potential in that middle, with spin–orbit coupling in the valence edge. It and the interface energy are means of the cell's two interfaces. The interface energy is against the bulk semiconductor and the strained contact, whose strain energy is the learned potential's, at the chemical potentials given, which are in the middle of any range that is left free, and against the pure element for any added atoms. That with no reservoir has each cell at the potentials that favour it least, of those that the two crystals allow. A relaxation has settled once its forces are under 0.12 eV/Å and the next step promises under 0.03 eV, or once they are under 0.35 eV/Å and two steps have gained under 0.03 eV.", "check_against_measurements": {"summary": "This method failed its comparison with measurements on such contacts. Against 47 published barriers of cleanly laid contacts on III–V crystals, nearly all pure metals and two on an antimony-covered face, it was 0.30 eV off (root mean square), and 0.19 eV too low on average. The difference between two contacts on one crystal was 0.22 eV off, which is worse than the 0.17 eV of predicting none, though the difference between two semiconductors under one metal did beat that. These compounds, the ordered alloys and interface energies are unchecked. So these values are this method's, and aren't known to be a real contact's.", "properties": {}}, "notes": ["every interface is clean and at 0 K; the search lets the outer 3 to 4 Å of each crystal mix, which for a reactive metal can take up most or all of the contact, as that may be only 11 Å thick", "the search is short and can miss the lowest arrangement, and the barriers have no image lowering or band bending", "the k-mesh is shifted to leave out the zone's centre, so states at a band's very edge aren't sampled; a negative barrier means that the Fermi level lies in the band, and its size is rough", "VASP supplied the band edges' small steps from the k-mesh to the true extrema, and the spin–orbit shift", "the comparison with measurements above has no II–VI crystal; in a separate one, electron barriers on ZnS, ZnTe and CdTe were nearly 0.4 eV too low"], "caution": "Some of these results are doubtful; see the notes after them.", "electron_barrier_eV": -0.07, "hole_barrier_eV": 1.31, "hse06_band_gap_eV": 1.24, "interface_energy_J_per_m2": 0.66, "interface_energy_with_no_reservoir_J_per_m2": 0.66, "values_are": "means over the cells", "cells_without_a_result": 0, "barrier_standard_error_eV": 0.1, "barrier_standard_error_is": "from the 0.14 eV by which such a contact's cells usually scatter", "chemical_potentials_against_the_elements_eV": {"Cd": -0.57, "Te": -0.57, "Ti": -2.2, "Pt": -0.28}, "cells": [{"contact_face": "(110)", "contact_strains_percent": [2.8, -3.8], "area_angstrom2": 91.3, "formula": "Cd39Pt96Te39Ti12", "electron_barrier_eV": -0.12, "hole_barrier_eV": 1.37, "interface_energy_J_per_m2": 0.68, "k_mesh": [4, 2, 1], "largest_force_eV_per_angstrom": 0.045, "relaxation_settled": true, "thickest_mixed_layer_angstrom": 0.0, "contact_atoms": 108, "contact_atoms_over_3.6_angstrom_from_the_semiconductors": 84, "structure_from_the_learned_potential": {"lattice_angstrom": [[4.639, 6.561, 0.0], [-9.278, 6.561, 0.0], [-1.137, 1.663, 48.154]], "species": ["Pt", "Pt", "Ti", "Ti", "Pt", "Pt", "Pt", "Pt", "Pt", "Pt", "Ti", "Ti", "Pt", "Pt", "Pt", "Pt", "Pt", "Pt", "Pt", "Pt", "Pt", "Pt", "Pt", "Pt", "Te", "Te", "Te", "Cd", "Cd", "Cd", "Cd", "Te", "Cd", "Te", "Te", "Cd", "Te", "Te", "Cd", "Te", "Cd", "Cd", "Te", "Te", "Te", "Cd", "Cd", "Cd", "Te", "Te", "Te", "Cd", "Cd", "Cd", "Te", "Te", "Te", "Cd", "Cd", "Cd", "Te", "Te", "Te", "Cd", "Cd", "Cd", "Te", "Te", "Te", "Cd", "Cd", "Cd", "Te", "Te", "Te", "Cd", "Cd", "Cd", "Te", "Te", "Te", "Cd", "Cd", "Cd", "Cd", "Cd", "Cd", "Te", "Te", "Te", "Cd", "Te", "Te", "Cd", "Te", "Cd", "Cd", "Cd", "Cd", "Te", "Te", "Te", "Pt", "Pt", "Pt", "Pt", "Pt", "Pt", "Pt", "Pt", "Pt", "Pt", "Pt", "Pt", "Ti", "Ti", "Pt", "Pt", "Pt", "Pt", "Pt", "Pt", "Ti", "Pt", "Pt", "Ti", "Pt", "Pt", "Pt", "Pt", "Pt", "Pt", "Pt", "Pt", "Pt", "Pt", "Pt", "Pt", "Pt", "Pt", "Pt", "Pt", "Pt", "Pt", "Pt", "Pt", "Pt", "Pt", "Pt", "Pt", "Ti", "Ti", "Ti", "Ti", "Pt", "Pt", "Pt", "Pt", "Pt", "Pt", "Pt", "Pt", "Pt", "Pt", "Pt", "Pt", "Pt", "Pt", "Pt", "Pt", "Pt", "Pt", "Pt", "Pt", "Pt", "Pt", "Pt", "Pt", "Pt", "Pt", "Pt", "Pt", "Pt", "Pt", "Pt", "Pt"], "cartesian_positions_angstrom": [[-2.879, 5.098, -18.138], [-5.882, 7.219, -18.138], [-3.219, 7.796, -18.148], [-5.528, 4.536, -18.144], [-3.546, 10.472, -18.121], [-2.399, 2.278, -18.107], [-0.582, 8.397, -18.118], [-6.357, 9.982, -18.089], [-8.707, 6.738, -18.068], [-0.103, 5.587, -18.056], [2.563, 6.143, -18.058], [0.248, 2.866, -18.054], [-7.075, 5.582, -16.206], [-4.377, 6.152, -16.171], [-4.033, 3.452, -16.169], [-5.141, 11.588, -16.137], [1.362, 4.527, -16.12], [-1.683, 6.702, -16.123], [-1.318, 3.991, -16.102], [0.992, 7.261, -16.099], [-4.74, 8.847, -16.103], [-7.485, 8.257, -16.069], [-0.88, 1.189, -16.062], [-2.052, 9.449, -16.068], [-6.441, 9.94, -14.367], [-2.439, 2.332, -14.33], [-3.096, 7.857, -14.215], [-5.554, 4.677, -14.166], [-0.124, 5.672, -14.11], [-8.606, 6.526, -14.097], [-2.461, 9.568, -11.751], [-4.379, 11.719, -11.604], [-2.329, 3.231, -11.493], [-4.732, 4.691, -11.5], [-0.061, 4.945, -11.448], [2.469, 3.71, -11.404], [-6.86, 8.338, -9.341], [-2.404, 8.145, -9.316], [-4.705, 6.505, -9.263], [2.354, 8.142, -9.244], [-9.137, 6.669, -9.197], [-0.036, 6.638, -9.143], [-4.664, 4.889, -6.959], [-4.592, 11.509, -6.971], [0.009, 4.894, -6.939], [-2.332, 9.799, -6.968], [-6.905, 9.871, -6.916], [-2.324, 3.284, -6.934], [-2.32, 8.201, -4.639], [-6.959, 8.201, -4.639], [-2.32, 1.64, -4.639], [-4.639, 6.561, -4.639], [-9.278, 6.561, -4.639], [0.0, 6.561, -4.639], [-4.639, 4.92, -2.32], [-4.639, 11.481, -2.32], [0.0, 4.92, -2.32], [-2.32, 9.841, -2.32], [-6.959, 9.841, -2.32], [-2.32, 3.28, -2.32], [-2.32, 8.201, 0.0], [-6.959, 8.201, 0.0], [-2.32, 1.64, 0.0], [-4.639, 6.561, 0.0], [-9.278, 6.561, 0.0], [0.0, 6.561, 0.0], [-4.639, 4.92, 2.32], [-4.639, 11.481, 2.32], [0.0, 4.92, 2.32], [-2.32, 9.841, 2.32], [-6.959, 9.841, 2.32], [-2.32, 3.28, 2.32], [-2.32, 8.201, 4.639], [-6.959, 8.201, 4.639], [-2.32, 1.64, 4.639], [-4.639, 6.561, 4.639], [-9.278, 6.561, 4.639], [0.0, 6.561, 4.639], [-4.586, 4.948, 6.97], [-4.626, 11.458, 6.94], [-0.022, 4.893, 6.96], [-2.263, 9.874, 6.915], [-6.96, 9.85, 6.933], [-2.325, 3.239, 6.97], [-0.032, 0.082, 9.146], [-4.492, 6.679, 9.19], [-0.061, 6.512, 9.265], [-6.919, 8.146, 9.238], [2.24, 8.15, 9.316], [-2.214, 8.345, 9.338], [-2.15, 10.286, 11.393], [-4.686, 11.502, 11.444], [-0.082, 4.69, 11.492], [-6.955, 9.796, 11.487], [-4.359, 5.169, 11.596], [-2.449, 3.017, 11.75], [-3.951, 6.544, 14.091], [-4.745, 12.251, 14.102], [-0.899, 4.708, 14.162], [1.558, 7.876, 14.217], [-7.06, 8.914, 14.332], [-1.786, 9.961, 14.365], [-2.031, 2.913, 16.063], [-5.496, 7.772, 16.058], [-2.824, 8.278, 16.066], [-0.081, 8.873, 16.099], [-8.269, 7.284, 16.093], [-5.937, 10.577, 16.098], [2.977, 6.725, 16.118], [-3.258, 11.113, 16.116], [-5.121, 5.051, 16.135], [0.28, 6.176, 16.173], [0.625, 3.479, 16.166], [-2.417, 5.606, 16.202], [-4.373, 9.451, 18.042], [-6.696, 6.168, 18.046], [-4.723, 12.174, 18.054], [-4.048, 6.761, 18.067], [-1.701, 10.006, 18.086], [-0.562, 1.859, 18.115], [-7.018, 8.861, 18.103], [-3.528, 3.935, 18.119], [-0.871, 4.562, 18.136], [-1.227, 7.244, 18.136], [1.78, 5.119, 18.136], [1.44, 7.819, 18.138], [0.276, 6.178, 20.075], [-2.045, 2.899, 20.074], [-3.21, 11.096, 20.01], [-5.529, 7.81, 20.037], [-0.089, 8.896, 20.077], [-2.419, 5.617, 20.071], [-8.208, 7.243, 20.047], [-5.875, 10.53, 20.047], [2.962, 6.743, 20.072], [0.642, 3.456, 20.081], [-5.173, 5.099, 20.044], [-2.858, 8.382, 20.048], [-4.725, 12.171, 22.105], [-7.045, 8.89, 22.116], [-3.574, 3.979, 22.118], [-1.256, 7.256, 22.119], [-1.686, 10.02, 22.113], [-4.007, 6.742, 22.108], [-0.517, 1.815, 22.12], [1.804, 5.097, 22.12], [1.432, 7.819, 22.143], [-0.885, 4.535, 22.142], [-6.688, 6.172, 22.109], [-4.366, 9.457, 22.11], [-2.045, 2.895, 24.08], [0.274, 6.175, 24.08], [-5.524, 7.815, 24.064], [-3.205, 11.096, 24.063], [2.939, 6.755, 24.082], [0.619, 3.472, 24.084], [-5.179, 5.114, 24.068], [-2.861, 8.392, 24.07], [-0.072, 8.879, 24.084], [-2.389, 5.601, 24.082], [-8.189, 7.238, 24.071], [-5.87, 10.523, 24.069], [1.432, 7.812, 26.041], [-0.884, 4.536, 26.041], [-6.682, 6.175, 26.009], [-4.366, 9.459, 26.008], [-3.563, 3.97, 26.036], [-1.243, 7.249, 26.048], [-7.053, 8.896, 26.034], [-4.731, 12.179, 26.034], [-0.526, 1.821, 26.046], [1.794, 5.1, 26.041], [-3.994, 6.737, 26.034], [-1.676, 10.016, 26.034], [-8.215, 7.258, 28.082], [-5.885, 10.537, 28.075], [-2.393, 5.611, 28.106], [-0.087, 8.884, 28.105], [-5.152, 5.097, 28.073], [-2.833, 8.383, 28.082], [0.626, 3.46, 28.107], [2.95, 6.739, 28.109], [-2.046, 2.889, 28.114], [0.273, 6.175, 28.14], [-5.52, 7.819, 28.075], [-3.2, 11.1, 28.076]]}, "structure_relaxed_in_r2scan": {"lattice_angstrom": [[4.639, 6.561, 0.0], [-9.278, 6.561, 0.0], [-1.128, 1.675, 48.129]], "species": ["Pt", "Pt", "Ti", "Ti", "Pt", "Pt", "Pt", "Pt", "Pt", "Pt", "Ti", "Ti", "Pt", "Pt", "Pt", "Pt", "Pt", "Pt", "Pt", "Pt", "Pt", "Pt", "Pt", "Pt", "Te", "Te", "Te", "Cd", "Cd", "Cd", "Cd", "Te", "Cd", "Te", "Te", "Cd", "Te", "Te", "Cd", "Te", "Cd", "Cd", "Te", "Te", "Te", "Cd", "Cd", "Cd", "Te", "Te", "Te", "Cd", "Cd", "Cd", "Te", "Te", "Te", "Cd", "Cd", "Cd", "Te", "Te", "Te", "Cd", "Cd", "Cd", "Te", "Te", "Te", "Cd", "Cd", "Cd", "Te", "Te", "Te", "Cd", "Cd", "Cd", "Te", "Te", "Te", "Cd", "Cd", "Cd", "Cd", "Cd", "Cd", "Te", "Te", "Te", "Cd", "Te", "Te", "Cd", "Te", "Cd", "Cd", "Cd", "Cd", "Te", "Te", "Te", "Pt", "Pt", "Pt", "Pt", "Pt", "Pt", "Pt", "Pt", "Pt", "Pt", "Pt", "Pt", "Ti", "Ti", "Pt", "Pt", "Pt", "Pt", "Pt", "Pt", "Ti", "Pt", "Pt", "Ti", "Pt", "Pt", "Pt", "Pt", "Pt", "Pt", "Pt", "Pt", "Pt", "Pt", "Pt", "Pt", "Pt", "Pt", "Pt", "Pt", "Pt", "Pt", "Pt", "Pt", "Pt", "Pt", "Pt", "Pt", "Ti", "Ti", "Ti", "Ti", "Pt", "Pt", "Pt", "Pt", "Pt", "Pt", "Pt", "Pt", "Pt", "Pt", "Pt", "Pt", "Pt", "Pt", "Pt", "Pt", "Pt", "Pt", "Pt", "Pt", "Pt", "Pt", "Pt", "Pt", "Pt", "Pt", "Pt", "Pt", "Pt", "Pt", "Pt", "Pt"], "cartesian_positions_angstrom": [[-2.893, 5.094, -18.143], [-5.901, 7.207, -18.145], [-3.239, 7.796, -18.143], [-5.546, 4.524, -18.134], [-3.554, 10.482, -18.132], [-2.414, 2.276, -18.082], [-0.594, 8.384, -18.127], [-6.36, 9.971, -18.078], [-8.717, 6.737, -18.066], [-0.113, 5.575, -18.054], [2.554, 6.139, -18.06], [0.237, 2.862, -18.061], [-7.11, 5.594, -16.197], [-4.403, 6.134, -16.199], [-4.053, 3.437, -16.187], [-5.159, 11.575, -16.131], [1.358, 4.515, -16.128], [-1.682, 6.679, -16.116], [-1.331, 3.98, -16.099], [0.988, 7.253, -16.103], [-4.759, 8.845, -16.115], [-7.503, 8.27, -16.081], [-0.897, 1.185, -16.073], [-2.073, 9.444, -16.108], [-6.459, 9.934, -14.35], [-2.442, 2.319, -14.326], [-3.113, 7.832, -14.212], [-5.56, 4.66, -14.19], [-0.121, 5.642, -14.128], [-8.646, 6.538, -14.111], [-2.452, 9.56, -11.836], [-4.372, 11.743, -11.591], [-2.328, 3.243, -11.493], [-4.733, 4.69, -11.494], [-0.063, 4.957, -11.443], [2.478, 3.738, -11.422], [-6.859, 8.342, -9.341], [-2.413, 8.164, -9.314], [-4.698, 6.494, -9.29], [2.35, 8.14, -9.222], [-9.141, 6.662, -9.209], [-0.058, 6.646, -9.162], [-4.665, 4.896, -6.943], [-4.595, 11.512, -6.951], [0.008, 4.904, -6.93], [-2.332, 9.799, -6.995], [-6.912, 9.867, -6.948], [-2.328, 3.288, -6.959], [-2.32, 8.201, -4.639], [-6.959, 8.201, -4.639], [-2.32, 1.64, -4.639], [-4.639, 6.561, -4.639], [-9.278, 6.561, -4.639], [0.0, 6.561, -4.639], [-4.639, 4.92, -2.32], [-4.639, 11.481, -2.32], [0.0, 4.92, -2.32], [-2.32, 9.841, -2.32], [-6.959, 9.841, -2.32], [-2.32, 3.28, -2.32], [-2.32, 8.201, 0.0], [-6.959, 8.201, 0.0], [-2.32, 1.64, 0.0], [-4.639, 6.561, 0.0], [-9.278, 6.561, 0.0], [0.0, 6.561, 0.0], [-4.639, 4.92, 2.32], [-4.639, 11.481, 2.32], [0.0, 4.92, 2.32], [-2.32, 9.841, 2.32], [-6.959, 9.841, 2.32], [-2.32, 3.28, 2.32], [-2.32, 8.201, 4.639], [-6.959, 8.201, 4.639], [-2.32, 1.64, 4.639], [-4.639, 6.561, 4.639], [-9.278, 6.561, 4.639], [0.0, 6.561, 4.639], [-4.588, 4.955, 6.951], [-4.626, 11.467, 6.93], [-0.021, 4.901, 6.945], [-2.266, 9.871, 6.945], [-6.962, 9.853, 6.955], [-2.326, 3.242, 6.991], [-0.049, 0.092, 9.161], [-4.49, 6.672, 9.204], [-0.048, 6.503, 9.288], [-6.918, 8.147, 9.219], [2.237, 8.172, 9.31], [-2.208, 8.353, 9.341], [-2.138, 10.315, 11.416], [-4.683, 11.527, 11.444], [-0.077, 4.695, 11.49], [-6.948, 9.812, 11.488], [-4.35, 5.198, 11.59], [-2.435, 3.007, 11.834], [-3.98, 6.564, 14.109], [-4.736, 12.228, 14.127], [-0.889, 4.692, 14.189], [1.551, 7.859, 14.212], [-7.051, 8.906, 14.324], [-1.793, 9.96, 14.351], [-2.042, 2.916, 16.107], [-5.507, 7.774, 16.073], [-2.835, 8.298, 16.084], [-0.089, 8.878, 16.115], [-8.261, 7.282, 16.101], [-5.942, 10.569, 16.101], [2.987, 6.711, 16.117], [-3.252, 11.105, 16.128], [-5.132, 5.044, 16.128], [0.267, 6.166, 16.204], [0.617, 3.469, 16.187], [-2.441, 5.624, 16.197], [-4.375, 9.455, 18.06], [-6.694, 6.168, 18.058], [-4.721, 12.168, 18.055], [-4.048, 6.768, 18.066], [-1.693, 10.001, 18.079], [-0.569, 1.854, 18.127], [-7.025, 8.864, 18.082], [-3.526, 3.951, 18.132], [-0.879, 4.552, 18.133], [-1.232, 7.237, 18.148], [1.778, 5.122, 18.147], [1.43, 7.826, 18.144], [0.27, 6.175, 20.081], [-2.049, 2.901, 20.086], [-3.208, 11.097, 20.007], [-5.532, 7.813, 20.035], [-0.089, 8.9, 20.08], [-2.429, 5.623, 20.076], [-8.21, 7.247, 20.037], [-5.881, 10.532, 20.038], [2.962, 6.743, 20.066], [0.643, 3.448, 20.078], [-5.17, 5.101, 20.038], [-2.856, 8.381, 20.042], [-4.732, 12.175, 22.11], [-7.048, 8.888, 22.108], [-3.581, 3.985, 22.115], [-1.266, 7.254, 22.111], [-1.689, 10.014, 22.106], [-4.011, 6.743, 22.114], [-0.519, 1.809, 22.109], [1.804, 5.092, 22.108], [1.428, 7.817, 22.147], [-0.888, 4.535, 22.145], [-6.691, 6.169, 22.1], [-4.367, 9.462, 22.101], [-2.049, 2.892, 24.072], [0.268, 6.175, 24.072], [-5.526, 7.816, 24.058], [-3.212, 11.095, 24.058], [2.929, 6.752, 24.074], [0.613, 3.473, 24.076], [-5.19, 5.111, 24.056], [-2.867, 8.393, 24.058], [-0.073, 8.88, 24.076], [-2.393, 5.595, 24.077], [-8.188, 7.238, 24.054], [-5.875, 10.518, 24.056], [1.426, 7.81, 26.031], [-0.886, 4.542, 26.033], [-6.684, 6.179, 25.986], [-4.37, 9.459, 25.985], [-3.567, 3.972, 26.021], [-1.254, 7.252, 26.023], [-7.063, 8.897, 26.02], [-4.738, 12.187, 26.017], [-0.533, 1.82, 26.016], [1.792, 5.098, 26.027], [-3.992, 6.735, 26.024], [-1.679, 10.011, 26.022], [-8.226, 7.266, 28.054], [-5.885, 10.546, 28.053], [-2.4, 5.616, 28.096], [-0.09, 8.89, 28.091], [-5.152, 5.094, 28.051], [-2.836, 8.386, 28.066], [0.626, 3.463, 28.087], [2.95, 6.744, 28.096], [-2.05, 2.896, 28.094], [0.273, 6.178, 28.127], [-5.528, 7.821, 28.049], [-3.203, 11.105, 28.048]]}}, {"contact_face": "(100)", "contact_strains_percent": [-3.1, -3.8], "area_angstrom2": 91.3, "formula": "Cd33Pt72Te33Ti9", "electron_barrier_eV": -0.01, "hole_barrier_eV": 1.26, "interface_energy_J_per_m2": 0.65, "k_mesh": [4, 2, 1], "largest_force_eV_per_angstrom": 0.072, "relaxation_settled": true, "thickest_mixed_layer_angstrom": 0.0, "contact_atoms": 81, "contact_atoms_over_3.6_angstrom_from_the_semiconductors": 51, "structure_from_the_learned_potential": {"lattice_angstrom": [[4.639, 6.561, 0.0], [-9.278, 6.561, 0.0], [-1.554, 4.369, 38.799]], "species": ["Pt", "Pt", "Pt", "Pt", "Pt", "Pt", "Pt", "Pt", "Pt", "Ti", "Ti", "Pt", "Ti", "Pt", "Pt", "Pt", "Pt", "Pt", "Pt", "Pt", "Pt", "Pt", "Pt", "Pt", "Pt", "Pt", "Pt", "Te", "Cd", "Cd", "Cd", "Te", "Te", "Cd", "Cd", "Te", "Te", "Te", "Cd", "Te", "Te", "Te", "Cd", "Cd", "Cd", "Te", "Te", "Te", "Cd", "Cd", "Cd", "Te", "Te", "Te", "Cd", "Cd", "Cd", "Te", "Te", "Te", "Cd", "Cd", "Cd", "Te", "Te", "Te", "Cd", "Cd", "Cd", "Te", "Te", "Te", "Cd", "Cd", "Cd", "Te", "Te", "Te", "Cd", "Cd", "Cd", "Cd", "Te", "Te", "Te", "Cd", "Cd", "Te", "Te", "Cd", "Cd", "Cd", "Te", "Pt", "Pt", "Pt", "Pt", "Pt", "Pt", "Pt", "Pt", "Pt", "Pt", "Pt", "Pt", "Pt", "Ti", "Pt", "Pt", "Ti", "Ti", "Pt", "Pt", "Pt", "Pt", "Pt", "Pt", "Pt", "Pt", "Pt", "Pt", "Pt", "Pt", "Pt", "Pt", "Pt", "Pt", "Pt", "Pt", "Ti", "Ti", "Ti", "Pt", "Pt", "Pt", "Pt", "Pt", "Pt", "Pt", "Pt", "Pt", "Pt", "Pt", "Pt", "Pt", "Pt", "Pt"], "cartesian_positions_angstrom": [[-4.756, 8.886, -16.536], [-1.668, 6.706, -16.502], [1.419, 4.517, -16.502], [2.96, 6.717, -16.396], [-0.106, 8.912, -16.385], [-0.133, 2.304, -16.381], [-6.316, 6.673, -16.374], [-3.219, 4.508, -16.369], [-3.197, 11.09, -16.374], [-8.667, 6.709, -15.059], [-5.496, 4.504, -15.001], [-0.917, 4.451, -14.998], [-2.444, 2.325, -14.999], [-5.551, 11.089, -15.004], [-7.084, 8.836, -14.989], [-3.994, 6.695, -14.986], [-2.399, 8.92, -14.975], [0.664, 6.76, -14.974], [-4.742, 8.895, -13.609], [2.919, 6.702, -13.53], [-3.253, 11.1, -13.533], [1.41, 4.523, -13.522], [-1.632, 6.726, -13.515], [-3.183, 4.553, -13.498], [-0.055, 2.248, -13.465], [-0.102, 8.945, -13.463], [-6.271, 6.692, -13.46], [-8.883, 6.482, -12.058], [-2.598, 8.797, -11.953], [-6.8, 9.196, -11.916], [-2.394, 2.384, -11.922], [-5.223, 4.835, -11.888], [-0.429, 5.175, -11.808], [-4.69, 6.472, -9.316], [0.021, 6.532, -9.317], [-6.825, 8.347, -9.222], [-2.367, 8.088, -9.261], [2.264, 8.246, -9.213], [0.061, 0.336, -9.008], [-4.69, 4.898, -6.978], [-4.585, 11.517, -6.991], [0.002, 4.936, -6.975], [-2.332, 9.787, -6.972], [-6.926, 9.941, -6.856], [-2.331, 3.348, -6.888], [-2.32, 8.201, -4.639], [-6.959, 8.201, -4.639], [-2.32, 1.64, -4.639], [-4.639, 6.561, -4.639], [-9.278, 6.561, -4.639], [0.0, 6.561, -4.639], [-4.639, 4.92, -2.32], [-4.639, 11.481, -2.32], [0.0, 4.92, -2.32], [-2.32, 9.841, -2.32], [-6.959, 9.841, -2.32], [-2.32, 3.28, -2.32], [-2.32, 8.201, 0.0], [-6.959, 8.201, 0.0], [-2.32, 1.64, 0.0], [-4.639, 6.561, 0.0], [-9.278, 6.561, 0.0], [0.0, 6.561, 0.0], [-4.639, 4.92, 2.32], [-4.639, 11.481, 2.32], [0.0, 4.92, 2.32], [-2.32, 9.841, 2.32], [-6.959, 9.841, 2.32], [-2.32, 3.28, 2.32], [-2.32, 8.201, 4.639], [-6.959, 8.201, 4.639], [-2.32, 1.64, 4.639], [-4.639, 6.561, 4.639], [-9.278, 6.561, 4.639], [0.0, 6.561, 4.639], [-4.586, 4.953, 6.987], [-4.643, 11.495, 6.973], [-0.055, 4.893, 6.975], [-2.292, 9.944, 6.857], [-6.974, 9.902, 6.896], [-2.337, 3.221, 6.979], [-4.567, 6.905, 8.991], [-7.013, 8.229, 9.212], [2.272, 8.077, 9.261], [-2.18, 8.35, 9.221], [-4.619, 13.081, 9.321], [-0.054, 6.468, 9.309], [-5.075, 11.73, 11.81], [-0.591, 4.829, 11.889], [-2.16, 9.204, 11.914], [-7.036, 8.933, 11.92], [-2.604, 2.229, 11.952], [-4.236, 6.484, 12.054], [-1.644, 6.692, 13.455], [-0.11, 2.381, 13.46], [-4.7, 8.805, 13.465], [1.452, 4.549, 13.494], [3.002, 6.722, 13.516], [-3.237, 11.08, 13.525], [-3.256, 4.53, 13.531], [-6.357, 6.691, 13.531], [-0.109, 8.889, 13.61], [-8.62, 6.758, 14.972], [-2.405, 2.354, 14.977], [0.636, 6.689, 14.983], [-2.452, 8.83, 14.99], [-7.09, 8.88, 14.989], [-5.556, 4.521, 15.003], [-5.563, 11.006, 14.999], [-0.864, 4.501, 14.994], [-4.035, 6.704, 15.054], [-1.684, 6.668, 16.375], [-3.203, 4.526, 16.374], [1.412, 4.503, 16.367], [-4.779, 8.858, 16.381], [-0.112, 2.349, 16.384], [-6.326, 6.712, 16.394], [-3.226, 11.071, 16.503], [2.964, 6.702, 16.5], [-0.124, 8.88, 16.537], [-0.892, 4.511, 17.864], [-3.998, 6.698, 17.868], [-7.091, 8.889, 17.867], [0.657, 6.714, 18.009], [-2.441, 8.897, 18.004], [-5.529, 11.086, 17.997], [-2.452, 2.31, 18.001], [-5.55, 4.492, 18.006], [-8.654, 6.685, 18.006], [-0.129, 8.882, 19.4], [-3.223, 11.071, 19.392], [2.963, 6.697, 19.393], [-3.227, 4.502, 19.394], [-6.322, 6.691, 19.397], [-0.132, 2.316, 19.408], [-1.67, 6.705, 19.401], [-4.762, 8.894, 19.401], [1.424, 4.519, 19.401], [-2.458, 2.305, 20.791], [-5.56, 4.498, 20.79], [-8.639, 6.682, 20.798], [0.652, 6.712, 20.799], [-2.436, 8.901, 20.796], [-5.529, 11.089, 20.787], [-0.905, 4.511, 20.931], [-3.996, 6.701, 20.932], [-7.078, 8.885, 20.936]]}, "structure_relaxed_in_r2scan": {"lattice_angstrom": [[4.639, 6.561, 0.0], [-9.278, 6.561, 0.0], [-1.549, 4.369, 38.79]], "species": ["Pt", "Pt", "Pt", "Pt", "Pt", "Pt", "Pt", "Pt", "Pt", "Ti", "Ti", "Pt", "Ti", "Pt", "Pt", "Pt", "Pt", "Pt", "Pt", "Pt", "Pt", "Pt", "Pt", "Pt", "Pt", "Pt", "Pt", "Te", "Cd", "Cd", "Cd", "Te", "Te", "Cd", "Cd", "Te", "Te", "Te", "Cd", "Te", "Te", "Te", "Cd", "Cd", "Cd", "Te", "Te", "Te", "Cd", "Cd", "Cd", "Te", "Te", "Te", "Cd", "Cd", "Cd", "Te", "Te", "Te", "Cd", "Cd", "Cd", "Te", "Te", "Te", "Cd", "Cd", "Cd", "Te", "Te", "Te", "Cd", "Cd", "Cd", "Te", "Te", "Te", "Cd", "Cd", "Cd", "Cd", "Te", "Te", "Te", "Cd", "Cd", "Te", "Te", "Cd", "Cd", "Cd", "Te", "Pt", "Pt", "Pt", "Pt", "Pt", "Pt", "Pt", "Pt", "Pt", "Pt", "Pt", "Pt", "Pt", "Ti", "Pt", "Pt", "Ti", "Ti", "Pt", "Pt", "Pt", "Pt", "Pt", "Pt", "Pt", "Pt", "Pt", "Pt", "Pt", "Pt", "Pt", "Pt", "Pt", "Pt", "Pt", "Pt", "Ti", "Ti", "Ti", "Pt", "Pt", "Pt", "Pt", "Pt", "Pt", "Pt", "Pt", "Pt", "Pt", "Pt", "Pt", "Pt", "Pt", "Pt"], "cartesian_positions_angstrom": [[-4.764, 8.886, -16.531], [-1.66, 6.689, -16.486], [1.399, 4.518, -16.496], [2.96, 6.724, -16.402], [-0.104, 8.901, -16.372], [-0.143, 2.304, -16.384], [-6.328, 6.669, -16.382], [-3.224, 4.495, -16.37], [-3.201, 11.088, -16.38], [-8.661, 6.705, -15.106], [-5.503, 4.504, -15.047], [-0.942, 4.434, -14.986], [-2.45, 2.314, -14.988], [-5.556, 11.092, -15.002], [-7.089, 8.829, -14.967], [-4.014, 6.692, -14.984], [-2.4, 8.923, -14.943], [0.677, 6.75, -14.952], [-4.755, 8.888, -13.642], [2.927, 6.677, -13.517], [-3.259, 11.089, -13.527], [1.382, 4.529, -13.528], [-1.615, 6.717, -13.53], [-3.203, 4.583, -13.479], [-0.053, 2.238, -13.46], [-0.094, 8.945, -13.457], [-6.288, 6.706, -13.433], [-8.828, 6.514, -12.087], [-2.642, 8.733, -11.966], [-6.767, 9.255, -11.911], [-2.4, 2.375, -11.95], [-5.265, 4.792, -11.9], [-0.447, 5.168, -11.796], [-4.669, 6.429, -9.389], [0.044, 6.542, -9.352], [-6.794, 8.35, -9.208], [-2.365, 8.081, -9.235], [2.286, 8.26, -9.218], [0.087, 0.351, -9.046], [-4.686, 4.904, -6.974], [-4.59, 11.536, -6.99], [0.006, 4.946, -6.97], [-2.337, 9.796, -6.988], [-6.928, 9.941, -6.876], [-2.33, 3.35, -6.907], [-2.32, 8.201, -4.639], [-6.959, 8.201, -4.639], [-2.32, 1.64, -4.639], [-4.639, 6.561, -4.639], [-9.278, 6.561, -4.639], [0.0, 6.561, -4.639], [-4.639, 4.92, -2.32], [-4.639, 11.481, -2.32], [0.0, 4.92, -2.32], [-2.32, 9.841, -2.32], [-6.959, 9.841, -2.32], [-2.32, 3.28, -2.32], [-2.32, 8.201, 0.0], [-6.959, 8.201, 0.0], [-2.32, 1.64, 0.0], [-4.639, 6.561, 0.0], [-9.278, 6.561, 0.0], [0.0, 6.561, 0.0], [-4.639, 4.92, 2.32], [-4.639, 11.481, 2.32], [0.0, 4.92, 2.32], [-2.32, 9.841, 2.32], [-6.959, 9.841, 2.32], [-2.32, 3.28, 2.32], [-2.32, 8.201, 4.639], [-6.959, 8.201, 4.639], [-2.32, 1.64, 4.639], [-4.639, 6.561, 4.639], [-9.278, 6.561, 4.639], [0.0, 6.561, 4.639], [-4.59, 4.972, 6.987], [-4.635, 11.503, 6.968], [-0.049, 4.902, 6.973], [-2.291, 9.939, 6.877], [-6.972, 9.907, 6.909], [-2.338, 3.232, 6.99], [-4.548, 6.911, 9.04], [-6.991, 8.251, 9.215], [2.276, 8.074, 9.235], [-2.152, 8.349, 9.21], [-4.594, 13.094, 9.352], [-0.03, 6.426, 9.388], [-5.098, 11.715, 11.792], [-0.625, 4.787, 11.896], [-2.13, 9.262, 11.913], [-7.039, 8.924, 11.947], [-2.646, 2.17, 11.965], [-4.19, 6.512, 12.086], [-1.654, 6.702, 13.426], [-0.091, 2.366, 13.452], [-4.692, 8.79, 13.461], [1.433, 4.573, 13.478], [3.018, 6.709, 13.53], [-3.268, 11.09, 13.525], [-3.267, 4.526, 13.528], [-6.35, 6.669, 13.521], [-0.118, 8.884, 13.642], [-8.608, 6.743, 14.954], [-2.402, 2.354, 14.936], [0.619, 6.687, 14.978], [-2.452, 8.82, 14.972], [-7.096, 8.872, 14.989], [-5.558, 4.523, 15.008], [-5.584, 10.99, 14.984], [-0.867, 4.495, 15.037], [-4.022, 6.697, 15.111], [-1.684, 6.654, 16.381], [-3.197, 4.513, 16.382], [1.408, 4.492, 16.37], [-4.787, 8.862, 16.381], [-0.111, 2.342, 16.374], [-6.324, 6.72, 16.398], [-3.248, 11.078, 16.49], [2.97, 6.69, 16.493], [-0.124, 8.871, 16.534], [-0.889, 4.504, 17.864], [-3.998, 6.692, 17.86], [-7.095, 8.885, 17.873], [0.664, 6.711, 18.007], [-2.451, 8.908, 17.979], [-5.527, 11.086, 17.999], [-2.447, 2.298, 17.993], [-5.556, 4.489, 17.988], [-8.661, 6.685, 18.004], [-0.131, 8.884, 19.386], [-3.223, 11.071, 19.392], [2.966, 6.693, 19.408], [-3.228, 4.496, 19.391], [-6.327, 6.689, 19.387], [-0.128, 2.308, 19.408], [-1.673, 6.714, 19.384], [-4.757, 8.895, 19.403], [1.428, 4.52, 19.397], [-2.463, 2.303, 20.79], [-5.562, 4.498, 20.786], [-8.632, 6.67, 20.814], [0.644, 6.718, 20.798], [-2.428, 8.902, 20.789], [-5.526, 11.086, 20.799], [-0.908, 4.507, 20.923], [-3.999, 6.697, 20.915], [-7.075, 8.879, 20.937]]}}], "notes_on_the_results": {"notes": ["at electron barriers under 0.12 eV the Fermi level is inside r²SCAN's own conduction band, whose electrons may hold the barrier up", "the calculated gap is 0.2 to 0.4 eV narrower than the measured one"]}, "run_times": ["structure search with the learned potential PET-MAD, 2 runs (147 to 186 atoms): 1,144 to 1,527 s each on 16 vCPUs (AMD EPYC).", "r²SCAN relaxation in our DFT code (186 atoms): 936 s on 60 vCPUs (AMD EPYC).", "r²SCAN single point in our DFT code (186 atoms): 1,053 s on 60 vCPUs (Intel Xeon).", "r²SCAN relaxation in our DFT code (147 atoms): 315 s on 16 vCPUs (AMD EPYC).", "r²SCAN single point in our DFT code (147 atoms): 153 s on 60 vCPUs (Intel Xeon)."]}